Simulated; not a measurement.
{"property": "binding energies and charge levels of a defect pair", "host": "SiGe, ordered as zinc blende (the real alloy is random)", "formula": "SiGe", "space_group": "F-43m", "defect": "B on a site of Ge next to a vacancy of Ge", "symbol": "B_Ge–v_Ge", "method": "The defects' values and the gaps are calculated by DFT, and not measured. The main ones are the hybrid HSE06's, with r²SCAN's beside them where those were obtained. The program is the DFT code (and for some runs version 0.2.0), a plane-wave PAW code, at 420 eV, with one mean-value k-point in each supercell. In every functional the cell is held at r²SCAN's lattice, and the host's sites and the distances between them are r²SCAN's. At each charge r²SCAN relaxed many starts in the small cell (sites, bonds made or broken, spins and random moves), and the best of those in the main cell. HSE06 then relaxed the best few at the charges that might be stable, with further starts where a carrier might settle on one atom. In the main cell the lowest states' energies add r²SCAN's change from that k-point to a 2×2×2 mesh. Charged cells have Kumagai and Oba's correction (Phys. Rev. B 89, 195205), by our own code, with the static permittivity. Band edges are the perfect crystal's in the same functional, a hybrid's from a coarse mesh plus r²SCAN's change to a fine one, and they aren't shifted to the measured gap. As a check of the size, r²SCAN's lowest structures were relaxed again in the large cell. There is no spin–orbit coupling, dispersion term or vibrational energy. Each run's spin is collinear and fixed. Open shells with no net spin were tried only on dangling bonds in a covalent crystal, or where some moments had turned over by themselves. Holes on separate anions were mostly tried only with parallel spins, so their net spin is undecided.", "known_error": "Against 60 measured levels of pairs, most of them in Si and none a deep one in an oxide, this method's HSE06 missed by 0.09 eV on average and by at most 0.42, so close levels or spins may be in the wrong order, and 14 of the 60 came out metastable or at or beyond a band's edge. Against 18 measured binding energies HSE06 missed by 0.21 eV on average and by at most 0.74, nearly always binding too strongly. Other functionals' values weren't checked against measurements. Levels in wide-gap oxides and nitrides are probably less sure, since they move with the share of exact exchange. The large cell moved about 95% of r²SCAN's levels and bindings by 0.09 eV or less, though it tends to move a layered host's further. Searching 61 defects again, with three times the random moves, found a lower state in HSE06 for 5 of them, by 0.2 to 0.5 eV, and at 7 of 183 stable charges.", "definitions": "The two parts are nearest neighbours of their kinds of site, and an interstitial lies beside its partner or on an atom beside it. A binding energy is the separate parts' energy less the pair's, so it's positive where they attract. At a fixed charge the parts share it in the cheapest way that their counted states allow, which may leave a hole (h⁺) or an electron (e⁻) to the crystal. At a given Fermi level each has its own stable charge, and electrons come and go at that level. A neutral defect is the lowest of its neutral state and its charged ones with their carriers given to the crystal, at the band's edge or self-trapped. Each charge has the lowest sites, shape and spin that were found for it, so a level may join states on unlike sites. Levels are thermodynamic. Stable charges, structures and unlabelled values are HSE06's. A level at or just beyond an edge is of a localised state, and may lie inside the real gap, above all where HSE06's is too narrow. Another functional's values are for the same charges, from its own valence band, and may lie outside its own gap. They're left out where no such state was obtained in it, or its lowest isn't counted. A state isn't counted if a carrier has over 30% of its weight spread on the far half of the atoms, so shallow, hydrogen-like levels are missing, and such a donor or acceptor shows as charged across the gap. Nor is one in which the host breaks down at an extreme charge, by joining its anions with more holes than the parts bring or by further atoms leaving their sites, though most that have a milder charge's shape do count, as do most pairs with v_O at +2. Such states weren't searched in full. A state's energy is its cell's less the perfect cell's, with its electrons exchanged at the valence band's top and no reservoir for its atoms. Its nearest atoms are in Å from its middle. An atom's moment is the spin in its share of the cell, which can be a neighbour's dangling bond's. A small v is a vacancy.", "notes_with_values_in_HSE06_unless_they_name_another_method": ["Some of these results are doubtful; see the notes after them."], "band_gap_eV": {"HSE06": 1.1, "r2SCAN": 0.77}, "binding_energies": {"at_fixed_charge": [{"reaction": "B_Ge(-1) + v_Ge(0) + h⁺ → B_Ge–v_Ge(0)", "binding_eV": {"HSE06": 0.48}}, {"reaction": "B_Ge(-1) + v_Ge(0) → B_Ge–v_Ge(-1)", "binding_eV": {"HSE06": 0.03, "r2SCAN": 0.03, "r2SCAN_in_the_large_cell": 0.04}}, {"reaction": "B_Ge(-1) + v_Ge(-1) → B_Ge–v_Ge(-2)", "binding_eV": {"HSE06": -0.11, "r2SCAN": -0.1, "r2SCAN_in_the_large_cell": -0.08}}], "by_fermi_level_in_HSE06": [{"fermi_level": "the valence band's top", "reaction": "B_Ge(-1) + v_Ge(0) → B_Ge–v_Ge(0) + e⁻", "binding_eV": {"HSE06": 0.48}}, {"fermi_level": "mid-gap", "reaction": "B_Ge(-1) + v_Ge(-1) → B_Ge–v_Ge(-1) + e⁻", "doubt": "Undecided, since in HSE06 it would move by -0.3 eV with the rearranged states that aren't counted.", "binding_eV": {"HSE06": 0.01}}, {"fermi_level": "the conduction band's bottom", "reaction": "B_Ge(-1) + v_Ge(-3) → B_Ge–v_Ge(-2) + 2 e⁻", "doubt": "Undecided, since in HSE06 it would move by -0.5 eV with the rearranged states that aren't counted.", "binding_eV": {"HSE06": -0.46}}], "between_neutral_defects_in_HSE06": {"binding_eV": {"HSE06": 0.48}, "with_their_carriers_in_the_crystal": ["B_Ge(-1)"]}, "further_apart_in_r2SCAN": {"charge": -1, "about": "Some pairings beyond nearest neighbours, on the nearest pair's kinds of site, each relaxed once at its spin, with no search. A negative energy means that it's bound more strongly.", "pairings": [{"sites_apart_Å": 5.55, "energy_above_the_nearest_pair_eV": {"r2SCAN": 0.09}}]}}, "stable_charges_in_HSE06": [0, -1, -2], "charge_transition_levels": [{"transition": "(0/-1)", "above_valence_band_eV": {"HSE06": 0.45}, "below_conduction_band_in_HSE06_eV": 0.65}, {"transition": "(-1/-2)", "above_valence_band_eV": {"HSE06": 0.67, "r2SCAN": 0.47, "r2SCAN_in_the_large_cell": 0.45}, "below_conduction_band_in_HSE06_eV": 0.42}], "levels_at_or_just_beyond_an_edge_in_HSE06": [{"transition": "(+1/0)", "above_valence_band_eV": {"HSE06": 0.0}, "below_conduction_band_in_HSE06_eV": 1.1}, {"transition": "(-2/-3)", "above_valence_band_eV": {"HSE06": 1.09, "r2SCAN": 0.89, "r2SCAN_in_the_large_cell": 0.91}, "below_conduction_band_in_HSE06_eV": 0.01}], "parts_alone": {"B_Ge": {"stable_charges_in_HSE06": [-1], "charge_transition_levels": []}, "v_Ge": {"stable_charges_in_HSE06": [0, -1, -2, -3], "charge_transition_levels": [{"transition": "(0/-1)", "above_valence_band_eV": {"HSE06": 0.52, "r2SCAN": 0.34, "r2SCAN_in_the_large_cell": 0.33}, "below_conduction_band_in_HSE06_eV": 0.57}, {"transition": "(-1/-2)", "above_valence_band_eV": {"HSE06": 0.81, "r2SCAN": 0.61, "r2SCAN_in_the_large_cell": 0.63}, "below_conduction_band_in_HSE06_eV": 0.28}, {"transition": "(-2/-3)", "above_valence_band_eV": {"HSE06": 1.03}, "below_conduction_band_in_HSE06_eV": 0.06}], "levels_at_or_just_beyond_an_edge_in_HSE06": [{"transition": "(+1/0)", "above_valence_band_eV": {"HSE06": -0.07, "r2SCAN": -0.11, "r2SCAN_in_the_large_cell": -0.06}, "below_conduction_band_in_HSE06_eV": 1.17}]}}, "states": [{"method": "HSE06, with r²SCAN's change to the finer mesh in its energy", "charge": 1, "stable_for_fermi_levels_eV": null, "net_spin_μB": 0, "structure": "One B lies on a 4-fold site of Ge, with 4 Si at 2.00 to 2.13 Å. A 4-fold site of Ge is empty, 3.96 Å from the B.", "energy_eV": {"HSE06": 8440.37}, "of_which_Kumagai_Oba_correction_eV": -0.037}, {"method": "HSE06, with r²SCAN's change to the finer mesh in its energy", "charge": 0, "stable_for_fermi_levels_eV": [0.0, 0.45], "net_spin_μB": 1, "structure": "One B lies on a 4-fold site of Ge, with 4 Si at 2.00 to 2.13 Å. A 4-fold site of Ge is empty, 3.96 Å from the B. Its largest moments, in μB, are 0.49 on Si.", "energy_eV": {"HSE06": 8440.365}, "of_which_Kumagai_Oba_correction_eV": 0, "nearest_atoms": ["B -1.40 1.41 0.02", "Si -0.42 0.42 -1.42", "Si 0.34 -2.74 1.04", "Si 2.47 -2.78 -1.07", "Si -2.58 0.15 1.17", "Si -0.16 2.61 1.19", "Si -2.61 2.60 -1.27", "Si 2.73 -0.05 1.34"], "next_state_found": {"method": "HSE06, with r²SCAN's change to the finer mesh in its energy", "higher_by_eV": {"HSE06": 0.05}, "net_spin_μB": 1, "structure": "One B lies on a 4-fold site of Ge, with 4 Si at 2.00 to 2.13 Å. A 4-fold site of Ge is empty, 3.96 Å from the B. Its largest moments, in μB, are 0.53 on Si."}}, {"method": "HSE06, with r²SCAN's change to the finer mesh in its energy", "charge": -1, "stable_for_fermi_levels_eV": [0.45, 0.67], "net_spin_μB": 0, "structure": "One B lies on a 4-fold site of Ge, with 4 Si at 2.07 to 2.09 Å. A 4-fold site of Ge is empty, 3.94 Å from the B.", "energy_eV": {"HSE06": 8440.811}, "of_which_Kumagai_Oba_correction_eV": 0.198, "nearest_atoms": ["B 0.02 1.37 -1.42", "Si 1.01 -2.35 -0.02", "Si 1.02 -0.34 2.82", "Si -1.04 -2.42 2.84", "Si 1.22 0.22 -2.65", "Si -1.00 -0.01 -0.27", "Si 1.17 2.55 -0.16", "Si -1.22 2.58 -2.57"], "next_state_found": {"method": "HSE06, with r²SCAN's change to the finer mesh in its energy", "higher_by_eV": {"HSE06": 0.03}, "net_spin_μB": 0, "structure": "One B lies on a 4-fold site of Ge, with 4 Si at 2.01 to 2.11 Å. A 4-fold site of Ge is empty, 3.96 Å from the B."}}, {"method": "HSE06, with r²SCAN's change to the finer mesh in its energy", "charge": -2, "stable_for_fermi_levels_eV": [0.67, 1.09], "net_spin_μB": 1, "structure": "One B lies on a 4-fold site of Ge, with 4 Si at 2.06 to 2.08 Å. A 4-fold site of Ge is empty, 3.99 Å from the B. Its largest moments, in μB, are 0.54 on Si.", "energy_eV": {"HSE06": 8441.483}, "of_which_Kumagai_Oba_correction_eV": 0.554, "nearest_atoms": ["B -1.41 -1.41 0.01", "Si 2.39 2.38 0.64", "Si 0.30 2.78 -1.07", "Si -0.24 -0.23 1.22", "Si 2.80 0.31 -1.05", "Si -2.60 -2.59 1.22", "Si -0.15 -2.54 -1.19", "Si -2.54 -0.15 -1.19"], "next_state_found": {"method": "HSE06, with r²SCAN's change to the finer mesh in its energy", "higher_by_eV": {"HSE06": 0.12}, "net_spin_μB": 1, "structure": "One B lies on a 4-fold site of Ge, with 4 Si at 2.06 to 2.08 Å. A 4-fold site of Ge is empty, 3.99 Å from the B. Its largest moments, in μB, are 0.53 on Si."}}, {"method": "HSE06, with r²SCAN's change to the finer mesh in its energy", "charge": -3, "stable_for_fermi_levels_eV": null, "net_spin_μB": 0, "structure": "One B lies on a 4-fold site of Ge, with 4 Si at 2.07 to 2.08 Å. A 4-fold site of Ge is empty, 3.96 Å from the B.", "energy_eV": {"HSE06": 8442.572}, "of_which_Kumagai_Oba_correction_eV": 1.082}, {"method": "HSE06, with r²SCAN's change to the finer mesh in its energy", "charge": -4, "stable_for_fermi_levels_eV": null, "net_spin_μB": 1, "structure": "One B lies on a 4-fold site of Ge, with 4 Si at 2.06 to 2.09 Å. A 4-fold site of Ge is empty, 3.95 Å from the B. Its largest moments, in μB, are 0.31 on Si.", "energy_eV": {"HSE06": 8444.008}, "of_which_Kumagai_Oba_correction_eV": 1.764}], "search": {"charges_tried": [-5, -4, -3, -2, -1, 0, 1, 2, 3], "r2SCAN_relaxations_in_the_small_cell": 452, "r2SCAN_relaxations_in_the_main_cell": 107, "HSE06_relaxations": 27}, "host_crystal": {"lattice": "relaxed in r²SCAN", "primitive_cell_Å": ["2.7725 -2.7725 0.0000", "-2.7725 0.0000 -2.7724", "2.7725 2.7725 0.0000"], "atoms_Å": ["Ge 2.7725 2.7725 0.0000", "Si 1.3863 -1.3863 -1.3862"], "static_permittivity_in_r2SCAN_xx_yy_zz": [13.0, 13.0, 13.0], "supercells": {"small": {"atoms": 64, "nearest_image_Å": 11.1}, "main": {"atoms": 216, "nearest_image_Å": 16.6, "matrix": [[3, 6, 3], [3, 0, 3], [3, 0, -3]], "k_point": [0.23, -0.23, -0.25]}, "large": {"atoms": 512, "nearest_image_Å": 22.2}}}, "notes_on_the_results": {"notes_with_values_in_HSE06_unless_they_name_another_method": ["B_Ge–v_Ge(+1) is metastable: in r²SCAN the same atoms are 0.66 eV lower as another defect, which isn't counted and wasn't itself searched. There: One Ge lies on a 4-fold site of Si, with 2 Si at 2.40 to 2.41 Å and 2 Ge at 2.50 Å. One B lies 0.56 Å from a 4-fold site of Ge, with 3 Si at 2.03 to 2.04 Å. One Si lies on a 4-fold site of Ge, with 3 Si at 2.35 to 2.37 Å and 1 Ge at 2.40 Å. One Si lies on a 4-fold site of Ge, with 3 Si at 2.36 to 2.39 Å and 1 Ge at 2.41 Å. A 4-fold site of Si is empty, 3.80 Å from the Ge, 2.96 Å from the B and 4.61 Å from the Si.", "B_Ge–v_Ge(0) is metastable: in r²SCAN the same atoms are 0.65 eV lower as another defect, which isn't counted and wasn't itself searched. There: One B lies on a 4-fold site of Ge, with 4 Si at 2.08 to 2.09 Å. One Si lies on a 4-fold site of Ge, with 4 Si at 2.36 to 2.44 Å. A 4-fold site of Si is empty, 4.61 Å from the B and 5.96 Å from the Si. Those two atoms are 3.83 Å apart. Its largest moments, in μB, are 0.47 on Ge.", "B_Ge–v_Ge(-1) is metastable: in r²SCAN the same atoms are 0.43 eV lower as another defect, which isn't counted and wasn't itself searched. There: One Si lies 0.32 Å from a 4-fold site of Ge, with 3 Si at 2.36 to 2.44 Å. One B lies 0.55 Å from a 4-fold site of Ge, with 3 Si at 2.03 Å. A 4-fold site of Si is empty, 2.14 Å from the Si and 2.95 Å from the B. Those two atoms are 4.25 Å apart.", "B_Ge–v_Ge(-1) has another spin within 0.1 eV, so its spin is undecided.", "B_Ge–v_Ge(-2) is metastable: in r²SCAN the same atoms are 0.51 eV lower as another defect, which isn't counted and wasn't itself searched. There: One Si lies 0.39 Å from a 4-fold site of Ge, with 3 Si at 2.36 to 2.48 Å. One B lies on a 4-fold site of Ge, with 4 Si at 2.07 to 2.09 Å. A 4-fold site of Si is empty, 2.17 Å from the Si and 4.65 Å from the B. Those two atoms are 3.70 Å apart. Its largest moments, in μB, are 0.38 on Ge.", "B_Ge–v_Ge(-3) is metastable: in r²SCAN the same atoms are 0.63 eV lower as another defect, which isn't counted and wasn't itself searched. There: One Si lies 0.48 Å from a 4-fold site of Ge, with 3 Si at 2.38 to 2.51 Å and 1 Ge at 2.95 Å. One B lies on a 4-fold site of Ge, with 4 Si at 2.07 to 2.10 Å. A 4-fold site of Si is empty, 2.08 Å from the Si and 4.67 Å from the B. Those two atoms are 3.69 Å apart.", "v_Ge(+1) is metastable: in r²SCAN the same atoms are 0.64 eV lower as another defect, which isn't counted and wasn't itself searched. There: One Si lies on a 4-fold site of Ge, with 3 Si at 2.35 Å. A 4-fold site of Si is empty, 2.45 Å from the Si. Its largest moments, in μB, are 0.56 on Si.", "v_Ge(0) is metastable: in r²SCAN the same atoms are 0.52 eV lower as another defect, which isn't counted and wasn't itself searched. There: One Si lies on a 4-fold site of Ge, with 3 Si at 2.36 to 2.41 Å. A 4-fold site of Si is empty, 2.23 Å from the Si.", "v_Ge(-1) is metastable: in r²SCAN the same atoms are 0.57 eV lower as another defect, which isn't counted and wasn't itself searched. There: One Si lies on a 4-fold site of Ge, with 3 Si at 2.35 to 2.37 Å. A 4-fold site of Si is empty, 2.33 Å from the Si. Its largest moments, in μB, are 0.43 on Si, 0.31 on Ge and -0.29 on Ge.", "v_Ge(-1) has another spin within 0.1 eV, so its spin is undecided.", "v_Ge(-2) is metastable: in r²SCAN the same atoms are 0.67 eV lower as another defect, which isn't counted and wasn't itself searched. There: One Si lies on a 4-fold site of Ge, with 3 Si at 2.36 Å. A 4-fold site of Si is empty, 2.29 Å from the Si. Its largest moments, in μB, are 0.44 on Si, 0.25 on Ge and 0.25 on Ge.", "v_Ge(-2) is metastable: in HSE06 the same atoms are 0.58 eV lower as another defect, which isn't counted and wasn't itself searched. There: One Si lies 0.77 Å from a 4-fold site of Ge, with 3 Si at 2.47 to 2.51 Å and 3 Ge at 2.91 to 3.02 Å. A 4-fold site of Si is empty, 1.63 Å from the Si.", "v_Ge(-3) is metastable: in r²SCAN the same atoms are 1.57 eV lower as another defect, which isn't counted and wasn't itself searched. There: One Si lies on a 4-fold site of Ge, with 3 Si at 2.36 to 2.37 Å. A 4-fold site of Si is empty, 2.21 Å from the Si. Its largest moments, in μB, are 0.39 on Si."]}, "run_times": ["search of many r²SCAN relaxations, four at a time, in the small cell, 15 runs (63 to 64 atoms): 130 to 1,849 s each on 16 vCPUs (AMD EPYC).", "r²SCAN relaxation, in the main cell, 109 runs: 5 to 22 s each on one H100.", "HSE06 band edges, in the primitive cell (2 atoms): 12 s on 32 vCPUs (AMD EPYC).", "r²SCAN band edges, in the primitive cell, 2 runs (2 atoms): 7 to 19 s each on 32 vCPUs (AMD EPYC).", "HSE06 relaxation, in the main cell, 28 runs: 10 to 2,470 s each on one H100.", "r²SCAN single point, in the main cell on 2×2×2 k-points, 30 runs: 7 to 17 s each on one H100.", "r²SCAN single point, in the main cell, 14 runs: 4 to 7 s each on one H100.", "r²SCAN relaxation, in the large cell, 6 runs: 13 to 36 s each on one H100."]}